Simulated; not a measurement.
{"formula": "HgIn2Te4", "space_group": "I-42m", "property": "the gap's shift by zero-point motion and by warming, and its slope", "method": {"name": "the gap with temperature, starting from the crystal as relaxed in r²SCAN+rVV10", "program": "VASP 6.6.1; our DFT code; the learned potential PET-OMAD; the learned potential PET-MAD", "settings": {"functional": "r2SCAN"}, "run_in": "r²SCAN", "in_general": "Second-order perturbation theory (Allen, Heine and Cardona, non-adiabatic) shifts the ground state's band edges by PBEsol's or r²SCAN's harmonic phonons, corrected for long polar waves. Thermal expansion comes from a learned potential, which relaxes the crystal itself, and its effect from the ground state's method. Anharmonicity, spin–orbit coupling and excitons are omitted. PBE's zero-point shifts mostly lie within 25% of measured ones (Miglio and others, 2020), and slopes are usually too gentle. A run that names no functional takes r²SCAN where the tool allows that for the crystal, and otherwise PBEsol. In our tests on 15 crystals, r²SCAN's zero-point shifts were 40% over measured ones at the median. PBEsol's shifts are ABINIT's or Quantum ESPRESSO 7.5's, with our own pseudopotentials. r²SCAN's are VASP's, from displaced supercells. Our scripts join the sums and work out α, the expansion, supercells' force constants and, outside ABINIT, the longest waves.", "caveats": ["Two orderings of Hg and In have been reported. This is the one in I-42m, and the one in I-4 is calculated apart."]}, "values": {"zero-point_shift_of_the_gap_with_r²SCAN's_phonons_in_meV": null, "shift_of_the_gap_at_300_K_from_the_static_crystal's_with_r²SCAN's_phonons_in_meV": null, "change_of_the_gap_with_temperature_near_300_K_with_r²SCAN's_phonons_in_meV/K": null, "change_of_the_gap_with_temperature_near_300_K_at_a_fixed_lattice_with_r²SCAN's_phonons_in_meV/K": -0.363, "zero-point_shift_of_the_gap_at_a_fixed_lattice_with_r²SCAN's_phonons_in_meV": -34, "shift_of_the_gap_at_300_K_at_a_fixed_lattice_with_r²SCAN's_phonons_in_meV": -124, "band_gap_at_300_K_with_r²SCAN's_phonons_in_eV": null, "Fröhlich_coupling_α_of_the_more_strongly_coupled_carrier_with_r²SCAN's_phonons": 0.6}, "structure": {"cell": {"a": 6.217, "c": 12.663}, "sites": [["Hg", "2a", 0, 0, 0], ["In", "4d", 0, 0.5, 0.25], ["Te", "8i", 0.2794, 0.2794, 0.1131]], "relaxed_in": "r²SCAN+rVV10", "starting_structure": "a guess, made by ordering Hg and In as in a defect stannite, in the cell of an entry of the Crystallography Open Database"}, "notes_on_the_results": {"notes": ["The gap with temperature, by the non-adiabatic theory of Allen, Heine and Cardona in VASP, with r²SCAN's electrons and harmonic phonons in the ground state's own cell. Between the ground state's band edges this calculation has a gap of 0.88 eV.", "At a fixed lattice, zero-point motion moves the valence edge (at Γ) by +16 meV and the conduction edge (at Γ) by −18, and so the gap by −34. At 300 K these are +55, −70 and −124 meV.", "For comparison, the long-range field of polar phonons alone would bind a hole by 9 meV (α = 0.62, with ⟨√m⟩² = 0.4 electron masses), and an electron by 5 meV (α = 0.31, with ⟨√m⟩² = 0.097 electron masses). That is Fröhlich's αħω, with ε∞ = 9.9, ε₀ = 14.3 and a mean polar phonon of 15 meV. The Born charges and ε∞ are by perturbation theory in our DFT code, with r²SCAN.", "The phonons' mean energy is 12 meV. The atoms' root mean square displacements along one axis at 0 and 300 K are, in pm: In 4.4 and 12.9; Te 4.2 and 12.7; Hg 4.6 and 16.6.", "The thermal expansion is by the quasi-harmonic approximation to first order, in the learned potential PET-OMAD, on a structure that the potential relaxed and DFT didn't. Put on the ground state's own cell, it changes the volume by +0.17% at 0 K and +0.65% at 300 K, by which temperature it has changed a by +1.20% and c by −1.73%. In r²SCAN+rVV10 that moves the gap by −4 and −30 meV, with a slope of −0.148 meV/K near 300 K. A second learned potential, PET-MAD, gives its own expansion, likewise of a structure that it relaxed, by which the gap in r²SCAN+rVV10 moves by −2 and −6 meV, with a slope of −0.023 meV/K. The two potentials differ too much for either to be trusted.", "At a fixed lattice, the gap changes by −0.363 meV/K near 300 K. With the expansion's −4 and −30 meV, its shifts at 0 and 300 K would be −38 and −155 meV, with a slope of −0.511 meV/K, but those totals count as no value.", "The phonons were calculated in one supercell, of 56 atoms and with one wave vector for its electrons, and interpolated to a mesh of 16×16×16, with a correction for longer polar waves. Halving that mesh moves the shifts at 0 and 300 K by 9 and 1 meV, and the slope by 0.03 meV/K. The interpolation has the atoms' dipoles but not their quadrupoles, which overstates the piezoelectric coupling to sound, and can steepen the gap's fall by a few hundredths of a meV/K. Spin–orbit coupling is left out, which with Te and Hg can change an edge and its shift."]}, "run_times": {"this_calculation": ["Our DFT code, r²SCAN single point (7 atoms, 5×5×5 k-mesh): 18 s on 4 vCPUs (AMD EPYC).", "Our DFT code, r²SCAN DFPT permittivity and Born charges with their ground state (7 atoms, 5×5×5 k-mesh, 10×10×10 non-uniform k-mesh for the field's response in a reduced basis): 2.6 min on 16 vCPUs (AMD EPYC).", "The learned potential PET-OMAD, relaxation, and quasi-harmonic phonons in supercells (7-atom unit cell): 1.7 min on 4 vCPUs (AMD EPYC).", "Our DFT code, r²SCAN+rVV10 single point, 7 runs (7 atoms, 147 k-points): 17 to 19 s each on 4 vCPUs (AMD EPYC), summing to 2.1 min.", "Our DFT code, r²SCAN+rVV10 single point with band energies, 7 runs (7 atoms, 5×5×5 k-mesh, bands at 31 k-points): 21 to 27 s each on 4 vCPUs (AMD EPYC), summing to 2.8 min.", "The learned potential PET-MAD, relaxation, and quasi-harmonic phonons in supercells (7-atom unit cell): 1.9 min on 4 vCPUs (AMD EPYC)."]}}